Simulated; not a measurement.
{"formula": "CH4CsN3", "space_group": "Pnma", "property": "core-level shift in X-ray photoemission", "of": {"line": "Cs 3d", "reference": "caesium, in space group 229"}, "method": {"name": "r²SCAN without spin–orbit coupling, with a core electron taken out of one atom in a supercell of 72 atoms, and the valence electrons relaxed (ΔSCF). Our own script subtracts the reference crystal's result", "program": "VASP 6.6.1, with our DFT code and pydefect 0.10.1 for a charged supercell's images", "known_error": "In our tests on 31 lines of mostly covalent crystals with a gap and no oxygen or halogen, it missed the measured shifts by 0.3 eV on average, usually too high, and by about 0.9 in diamond, AlN and ZnS, while in ionic oxides most shifts were about 1 eV too high."}, "notes": ["The hole leaves the supercell charged. The screening part includes a correction of +0.75 eV for its periodic images, with the electrons' permittivity of 2.9 to 3.3 that our DFT code gives in r²SCAN.", "Counted from the valence band's top, as the known error's measurements of such crystals are too, a shift tells as much of that top as of the atom's charge. Counted from the Fermi level, as most spectra are, the line would lie higher by up to that top's real distance from the conduction band. The top is r²SCAN's, whose error differs between kinds of state, so a small shift between two crystals with unlike tops may be the functional's.", "A positive shift is a higher binding energy than the reference's. The initial-state part is from the level's depth in the ground state, and the screening part is positive where the hole is screened less well than in the reference. Satellites, vibrations and surfaces are left out.", "The level's depth is from the crystal's own cell, and the screening part from two runs of the supercell with the same settings, with the hole and without. There the hole's atom is a species of its own, and the others may have softer PAW files.", "The reference was calculated at its measured structure.", "The remaining notes are on the crystal's structure and ground state.", "The gap in r²SCAN+rVV10 is typically 20 to 30% too narrow, by our tests."], "values": {"binding_energy_from_the_valence_band_top_eV": 724.28, "binding_energy_shift_eV": -2.32, "initial_state_part_eV": -3.62, "screening_part_eV": 1.3, "counted_from": "the valence band's top", "reference_counted_from": "the Fermi level"}, "structure": {"cell": {"a": 7.042, "b": 7.17, "c": 7.748}, "sites": [["Cs", "4c", 0.0167, 0.25, 0.0787], ["C", "4c", 0.1225, 0.25, 0.6307], ["N", "4c", -0.0128, 0.25, 0.5026], ["N", "8d", 0.1805, 0.0813, 0.6834], ["H", "8d", 0.0598, 0.6277, 0.5501], ["H", "8d", 0.2162, 0.5997, 0.2742]], "relaxed_in": "r²SCAN+rVV10", "starting_structure": "a calculated one from the Materials Project"}, "ground_state": {"method": "r²SCAN+rVV10", "program": "our DFT code", "energy_above_hull_meV_per_atom": 0, "magnetic_order": "none"}, "run_times": {"this_property": ["Our DFT code, r²SCAN DFPT permittivity and Born charges with their ground state (36 atoms, 36 k-points, further k-points of its own for the field's response): 21 s on 16 vCPUs (AMD EPYC).", "pydefect, image-charge correction: 1 s on 4 vCPUs (AMD EPYC).", "Its runs, timed or not, include those on its reference."]}}